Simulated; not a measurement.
{"formula": "Rb(NH3)2Cl", "space_group": "Ibam", "property": "Bader charges", "method": {"name": "r²SCAN+rVV10, with Bader's analysis of the density", "program": "our DFT code", "known_error": "In our tests on over 100 crystals, our DFT code's and VASP's mean charges of an element differed by 0.01 e in the median, and by about 0.3 e at most, in perchlorates, where our DFT code's match a calculation with all the electrons."}, "notes": ["A Bader charge is not an oxidation state: in a salt it's usually smaller, and in an alloy it also counts how the atoms share the space.", "Our own script averages the atoms' charges, and gives any maximum of the density on a bond between two like atoms of a non-metal or metalloid to those atoms.", "The remaining notes are on the crystal's structure and ground state.", "The gap in r²SCAN+rVV10 is typically 20 to 30% too narrow, by our tests."], "values": {"mean_charges_e": {"Rb": 0.87, "N": -1.18, "H": 0.38, "Cl": -0.8}, "mean_basin_volumes_Å3": {"Rb": 26.9, "N": 18.2, "H": 3.7, "Cl": 33.0}}, "structure": {"cell": {"a": 6.947, "b": 7.029, "c": 9.691}, "sites": [["Rb", "4a", 0, 0, 0.25], ["N", "8j", 0.1885, 0.2181, 0], ["H", "8j", 0.1716, 0.6762, 0], ["H", "16k", 0.1708, 0.3066, 0.0824], ["Cl", "4b", 0.5, 0, 0.25]], "relaxed_in": "r²SCAN+rVV10", "starting_structure": "a calculated one from the Alexandria database"}, "ground_state": {"method": "r²SCAN+rVV10", "program": "our DFT code", "energy_above_hull_meV_per_atom": 15, "magnetic_order": "none"}, "notes_on_the_results": {"notes": ["The remaining notes are on the crystal's structure and ground state.", "The crystal's relaxation began in space group C2/c with 20 atoms in the primitive cell, and ended within 0.03 Å of the higher symmetry of space group Ibam.", "The crystal's strongest bonds, judged by their lengths, formed chains before its relaxation, and now form a three-dimensional network."]}, "run_times": {"this_property": ["Our DFT code, r²SCAN+rVV10 single point with Bader charges (20 atoms, 192 k-points): 6 s on 16 vCPUs (AMD EPYC)."]}}